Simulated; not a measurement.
{"formula": "Cs3SrHg2F9", "space_group": "P-3m1", "property": "relaxed structure and formation energy", "method": {"name": "r²SCAN", "program": "dft", "known_error": "On oxides and halides in our tests, it missed measured formation enthalpies by 0.07 eV per atom and volumes by 1% on average. Its competing phases and elements may have used any of our builds. Put on one zero, their energies agreed within 0.13 meV per atom in nine of ten, but about one magnetic run in fifty ended in another state."}, "notes": ["A learned potential took the relaxation's first steps, and DFT finished it. No distortion of lower symmetry was looked for, except any that an order of spins or orbitals brings, so the crystal may be unstable against one.", "The values with spin–orbit coupling rest on a further run, with no atom moved. All the others leave it out.", "The hull is built from a list of measured and predicted phases of these elements, in the same method. Most of those were relaxed by a learned potential and then loosely by DFT, which in a few left the potential's cell as it was.", "A label such as Cs1 counts that element's sites, in the structure's order.", "The formation energy is relative to bcc Cs, fcc Sr (ferromagnetic in r²SCAN, unlike the real metal; the moments lower that metal by about 8 meV per Sr atom), solid Hg and F₂ molecules.", "Our list of phases has no other structure of this formula, so none was compared.", "The gap of a halide in r²SCAN is typically 25 to 35% too narrow, by our tests.", "With spin–orbit coupling a gap in r²SCAN is usually too narrow, so it needn't be nearer the real one than the gap without."], "values": {"formation_energy_eV_per_atom": -2.691, "energy_above_hull_meV_per_atom": 16, "cohesive_energy_eV_per_atom": 3.54, "band_gap_eV": 2.74, "gap_is_direct": true, "least_direct_gap_eV": 2.74, "density_g_per_cm3": 5.85, "volume_Å3_per_atom": 20.04, "magnetic_order": "none", "formation_energy_with_spin_orbit_eV_per_atom": -2.684, "band_gap_with_spin_orbit_eV": 2.63, "least_direct_gap_with_spin_orbit_eV": 2.63, "dimensions_of_bonding": 3, "is_polar": false, "nearest_neighbours_Å": {"Hg–F": 2.29, "Sr–F": 2.37, "Cs–F": 3.22}, "neighbours": {"Cs1": "12 F (6 at 3.27 and 6 at 3.28 Å) [CsF₁₂ cuboctahedron]", "Cs2": "12 F (3 at 3.22, 6 at 3.28 and 3 at 3.38 Å) [CsF₁₂ cuboctahedron]", "Sr": "6 F at 2.37 Å [SrF₆ octahedron]", "Hg": "6 F (3 at 2.29 and 3 at 2.31 Å) [HgF₆ octahedron]", "F1": "2 Hg at 2.31 Å (180° apart) and 4 Cs (2 at 3.22 and 2 at 3.28 Å)", "F2": "1 Hg at 2.29 Å, 1 Sr at 2.37 Å and 4 Cs (1 at 3.27, 2 at 3.28 and 1 at 3.38 Å)"}, "shortest_distances_of_other_pairs_Å": {"Cs–Hg": 3.92}, "lowest_mixture_of_other_formulas": [{"formula": "Cs3Hg2F7", "space_group": "I4/mmm", "share_of_atoms": 0.8, "formation_energy_eV_per_atom": -2.324, "structure_is_from": "OQMD"}, {"formula": "SrF2", "space_group": "Fm-3m", "share_of_atoms": 0.2, "formation_energy_eV_per_atom": -4.24, "structure_is_from": "the Materials Project"}], "energy_above_that_mixture_meV_per_atom": 16}, "structure": {"cell": {"a": 6.561, "c": 8.061}, "sites": [["Cs", "1a", 0, 0, 0], ["Cs", "2d", "1/3", "2/3", 0.3225], ["Sr", "1b", 0, 0, 0.5], ["Hg", "2d", "1/3", "2/3", 0.836], ["F", "3e", 0.5, 0, 0], ["F", "6i", 0.1691, 0.8309, 0.6722]], "relaxed_in": "r²SCAN", "before_relaxation": {"source": "a calculated one from the Alexandria database", "space_group": "P-3m1", "cell": {"a": 6.67, "c": 8.193}, "sites": [["Cs", "1a", 0, 0, 0], ["Cs", "2d", "1/3", "2/3", 0.3209], ["Sr", "1b", 0, 0, 0.5], ["Hg", "2d", "1/3", "2/3", 0.8343], ["F", "3e", 0.5, 0, 0], ["F", "6i", 0.1683, 0.8317, 0.6714]]}}, "notes_on_the_results": {"notes": ["Through its 6 F, Sr shares corners with 6 Hg. Through its 6 F, Hg shares corners with 3 Sr and 3 Hg (Hg–F–Hg 180°). That count leaves out Cs.", "No moments survive from a start with parallel spins.", "The band gap is direct, at Γ. The valence bands are as high at K, to within 0.01 eV."]}, "run_times": {"relaxation_and_ground_state": ["The learned potential PET-MAD, first guess at the structure, which DFT may not use (15 atoms): 11 s on 4 vCPUs (AMD EPYC).", "r²SCAN single point, 3 runs (15 atoms): from 6 s (18 k-points) to 20 s (36 k-points, spin-polarised) on 4 vCPUs (Intel Xeon), summing to 37 s.", "r²SCAN relaxation (15 atoms, 36 k-points, 5 steps): 17 s on 4 vCPUs (Intel Xeon).", "r²SCAN single point with band energies (15 atoms, 36 k-points, bands at 47 k-points): 7 s on 16 vCPUs (Intel Xeon).", "r²SCAN single point with band energies (15 atoms, 36 k-points, bands at 26 k-points): 11 s on 4 vCPUs (Intel Xeon).", "r²SCAN+SOC single point with band energies, 2 runs (15 atoms, 18 k-points): 7 s (bands at 9 k-points) and 9 s (with a search for the band edges over many further k-points) on 16 vCPUs (Intel Xeon).", "Together these used 11 vCPU-minutes."]}}